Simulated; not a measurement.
{"formula": "YAlSe3", "space_group": "Pm", "property": "refractive index and optical absorption", "method": {"name": "r²SCAN+rVV10 by independent particles, moved to HSE06's gap, without excitons, local fields, phonons or spin–orbit coupling", "program": "dft", "known_error": "In our tests on 54 crystals with direct gaps over 1.2 eV, it missed the refractive index measured below the gap by 3% on average, while Abbe numbers were about a quarter too high, and absorption near the edge was often only half the measured."}, "notes": ["The onsets share the error of HSE06's gap. In our tests on 150 semiconductors to which it gave 1 to 4 eV, HSE06 missed the measured gap by 0.3 eV on average, and was up to about 1 eV too narrow in ionic ones.", "The remaining notes are on the crystal's structure and ground state.", "The gap in r²SCAN+rVV10 is typically 20 to 30% too narrow, by our tests."], "caution": "Some of these results are doubtful; see the notes after them.", "structure": {"cell": {"a": 7.256, "b": 3.887, "c": 10.224, "beta": 105.87}, "sites": [["Y", "1a", 0, 0, 0], ["Y", "1a", 0.0009, 0, 0.3758], ["Al", "1b", 0.2121, 0.5, 0.6527], ["Al", "1b", 0.5685, 0.5, 0.0159], ["Se", "1a", 0.3619, 0, 0.5849], ["Se", "1a", 0.6326, 0, 0.1611], ["Se", "1b", 0.127, 0.5, 0.2147], ["Se", "1b", 0.2325, 0.5, 0.8936], ["Se", "1b", 0.7407, 0.5, 0.8547], ["Se", "1b", 0.8812, 0.5, 0.5307]], "relaxed_in": "r²SCAN+rVV10", "starting_structure": "a calculated one from the Alexandria database"}, "values": {"refractive_index_at_long_wavelengths": 2.39, "electronic_permittivity": 5.73, "refractive_index_at_589_nm": 2.57, "refractive_index_at_589_nm_by_polarisation": {"at 4° from a": 2.47, "nearly perpendicular to the ab plane": 2.58, "along b": 2.66}, "birefringence_at_long_wavelengths": 0.122, "birefringence_at_589_nm": 0.194, "abbe_number": null, "onset_of_direct_absorption_at_1_per_μm_eV": 2.56, "onset_above_band_gap_eV": 0.13, "onset_of_direct_absorption_at_10_per_μm_eV": 3.58, "direct_absorption_at_589_nm_per_μm": 0, "efficiency_of_an_ideal_solar_cell_0.5_μm_thick_by_direct_absorption_percent": 10.9}, "ground_state": {"method": "r²SCAN+rVV10", "program": "dft", "energy_above_hull_meV_per_atom": 25, "magnetic_order": "none"}, "notes_on_the_results": {"notes": ["Every transition is moved up by 0.43 eV, which makes the least direct gap 2.48 eV, as in HSE06. The band gap in HSE06 is 2.43 eV, and without phonons nothing is absorbed between the two.", "The transition across r²SCAN+rVV10's least direct gap, at Γ, is weak: its Kane energy 2|p|²/m is 0.26 eV, as a mean over polarisations. The first transition at that point whose mean Kane energy is 1 eV or more lies 0.98 eV higher.", "Some polarisation reaches 1 per μm at 2.53 eV, and at 2.91 eV all of them do, a spread of 0.38 eV. The first polarisation lies along b and the last at 7° from a, 90° apart.", "Up to 9 eV, the mean ε₂, smoothed, has peaks of 1.2 at 2.8 eV and 8.7 at 6.9 eV.", "The mean index rises by 0.2446 from 656 to 486 nm, for an Abbe number of 6.4, which doesn't count, since the crystal absorbs at or near those wavelengths.", "Sunlight (AM1.5G) offers 7.0 mA/cm² above the band gap of 2.43 eV, of which a film 500 nm thick on a mirror, with no reflection at its front, absorbs 5.6. With only the radiative loss of a perfect absorber with that gap, a film's efficiency would be 10.9%.", "Spin–orbit coupling, which is left out, narrows the band gap by 0.06 eV, and may move the onsets by as much."]}, "run_times": {"this_property": ["HSE06 single point with band energies (10 atoms, 36 k-points, bands at 4 k-points): 26 s on 16 vCPUs (AMD EPYC).", "r²SCAN+rVV10 single point with independent-particle optics, 2 runs (10 atoms, 60 k-points): 34 s (1 k-point for the optics, 29 empty bands) and 8.9 min (60 empty bands) on 4 vCPUs (AMD EPYC).", "Together these used 45 vCPU-minutes."]}}